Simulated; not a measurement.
{"formula": "LaCuHf2N4", "space_group": "Cmcm", "property": "point defect", "of": {"defect": "Hf on La's site"}, "method": {"name": "DD-RSH-CAM supercell at one k-point, with the atoms held where r²SCAN left them after a search in PBEsol, and corrected for its size", "program": "VASP 6.6.1, with our DFT code for the band gap and the permittivities, and pydefect 0.10.1 for the correction"}, "notes": ["Only the nearest neighbours are listed, so longer bonds may be left out.", "A shallow level's depth isn't the hybrid's own, since the model takes its mass and permittivity from the study in r²SCAN."], "caution": "Some of these results are doubtful; see the notes after them.", "values": {"host_band_gap_eV": 1.02, "stable_charges": [1, 0], "further_charges_may_be_stable": true, "transition_levels": [{"charges": "+1/0", "above_valence_band_eV": 1.02, "below_conduction_band_eV": 0.0, "kind": "shallow donor"}]}, "structure": {"cell": {"a": 3.302, "b": 10.955, "c": 11.208}, "sites": [["La", "4c", 0, 0.1028, 0.25], ["Cu", "4c", 0, 0.8375, 0.25], ["Hf", "8f", 0, 0.3657, 0.0556], ["N", "4a", 0, 0, 0], ["N", "4c", 0, 0.4417, 0.25], ["N", "8f", 0, 0.2634, 0.6051]], "relaxed_in": "r²SCAN", "starting_structure": "a calculated one from the Alexandria database"}, "ground_state": {"method": "r²SCAN", "program": "our DFT code", "energy_above_hull_meV_per_atom": 38, "magnetic_order": "none"}, "notes_on_the_results": {"notes": ["Those differ slightly, which adds to the error of any difference between the runs, and can by itself fail a check.", "Charges from +1 to −1 were calculated, in a supercell of 80 atoms whose images lie 9.9 Å apart. There, at one mean-value k-point, away from Γ, VASP relaxed ten defect structures with PBEsol, and then, with r²SCAN, the best at each charge that the defect held. A relaxation stops, often at its first step in the second functional, once it is predicted to gain under 4 meV more in the first or 8 meV in the second, and that gain is counted. One that runs out of steps may have up to 50 meV left. The size correction (after Kumagai and Oba) uses a static permittivity of 37 to 90 by axis, from our DFT code's perturbation theory with r²SCAN. That functional gives this crystal a direct gap of only 0.50 eV, so the permittivity is a rough one, from a coarse k-mesh that avoids the points of high symmetry.", "VASP then ran DD-RSH-CAM on two of the defect's structures and on the perfect cell, with the atoms held. Those are the states that were stable in r²SCAN or might become so, with any other spin that lay lowest in PBEsol but that neither of the two could hold, and the hybrid hasn't tested any other charge. The valence-band top is the perfect cell's highest level, moved by r²SCAN's step from its k-point to the true top, and the gap of 1.0 eV is DD-RSH-CAM's by our DFT code. These values leave out spin–orbit coupling, which hardly changes the ground state's gap. DD-RSH-CAM's share of exact exchange falls from 100% at short range to 9% at long range, which is the inverse of the crystal's electronic permittivity, and is half way between at 0.3 Å. Where a band edge is made of d levels whose shell isn't full, DD-RSH-CAM's gap can be far too wide: by 1 to 3 eV in the monoxides from MnO to NiO (Liu et al., 2020, J. Phys.: Condens. Matter 32, 015502). In our tests it is 0.7 eV too wide in TiO₂, whose shell is empty, and in LiCoO₂, whose cobalt has no moment, it is 6.5 eV where HSE06 gives 4.2. In our tests DD-RSH-CAM gives Cu₂O its measured gap, but makes those of CuCl, CuBr and CuI 0.5 to 0.8 eV too wide.", "As the Fermi level rises through the gap, the defect's charge goes from +1 to 0. (+1/0) is shallow: no deeper state of its electron was found, and a hydrogen-like model with a calculated band mass of 0.78 free-electron masses binds it by under 0.01 eV. No negative state was found to be stable in the gap.", "Counting from the valence-band top, the study from r²SCAN's energies, in HSE06's gap of 1.0 eV, has (+1/0) shallow, under 0.01 eV from the conduction-band bottom by a hydrogen-like model.", "At a charge of +1, it has 5 N at 2.08 to 2.34 Å and 1 Cu at 2.75 Å, where La had 6 N at 2.42 to 2.74 Å and 1 Cu at 2.91 Å (of which 2 N are now 3.48 Å away), and lies 0.8 Å off the site.", "In DD-RSH-CAM some of the charge is in a band at a charge of 0, so that state is left out.", "Where Hf has a partly filled d or f shell, its levels are less sure, since its structures and spins come from semilocal functionals, and a hybrid too can misplace such a shell. At a charge of −1 the extra electrons spread widely from each of the search's usual starting structures that settled in PBEsol, whose conduction band lies too low. So four distorted starting structures were relaxed again at a k-point where that band lies 0.35 eV higher. None gave a settled structure with those electrons localised in the gap. A DX centre isn't ruled out.", "These further numbers aren't settled. A state at a charge of 0 isn't counted, since some of the charge is in a band. If it is counted, then by DD-RSH-CAM's own states, at +1 and 0, (+1/0) lies 0.16 eV inside the conduction band. The energy of so spread an electron depends on the cell. At its one k-point, the perfect crystal's lowest empty level lies 0.33 eV above the conduction-band bottom, and the electron gains up to 0.17 eV by exchange with itself.", "The remaining notes are on the crystal's structure and ground state.", "In r²SCAN, a gap as narrow as this crystal's is often half the real one, or less."], "on_the_method": {"known_error": "This sort of defect wasn't checked systematically, but donors' levels deeper than 0.1 eV were 0.4 eV from measured ones on average, and anion vacancies' 0.2 eV."}}, "run_times": {"this_property": ["Our DFT code, r²SCAN DFPT permittivity and Born charges with their ground state (16 atoms, 192 k-points, further k-points of its own for the field's response): 90 s on 16 vCPUs (AMD EPYC).", "Our DFT code, RPA@r²SCAN dielectric matrix at one q-point with its ground state (16 atoms, 5 k-points, 846 empty bands, 150 eV screening cutoff): 39 s on 16 vCPUs (Intel Xeon).", "Our DFT code, DD-RSH-CAM single point (16 atoms, 96 k-points): 5.4 min on 16 vCPUs (Intel Xeon).", "Our DFT code, DD-RSH-CAM's screened stand-in single point with band energies (16 atoms, 96 k-points, bands at 2 k-points): 3.8 min on 16 vCPUs (Intel Xeon).", "Our DFT code, r²SCAN single point (16 atoms, 48 k-points): 12 s on 4 vCPUs (AMD EPYC).", "Our DFT code, HSE06 single point with band energies (16 atoms, 96 k-points, bands at 2 k-points): 3.9 min on 16 vCPUs (AMD EPYC).", "Our DFT code, r²SCAN single point with band energies (16 atoms, 96 k-points, bands at 4 k-points): 17 s on 4 vCPUs (AMD EPYC).", "Our DFT code, r²SCAN DFPT permittivity and Born charges with their ground state (16 atoms, 40 k-points): 3.6 min on 16 vCPUs (AMD EPYC).", "Our DFT code, r²SCAN DFPT Γ-point phonons with their ground state (16 atoms, 40 k-points): 23 min on 16 vCPUs (AMD EPYC).", "pydefect, finite-size charge corrections, 10 runs: 2 to 4 s each on 4 vCPUs, summing to 25 s.", "Its runs, timed or not, include those on the perfect crystal, and the semilocal search for the defect's structures."]}}